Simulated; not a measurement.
{"series": "Capture at the levels of Ba_Hf–Nb_Hf in monoclinic HfO₂", "what_changes": "the charge", "about": "These values are gathered from the members' own records, and the series may have further members that aren't given here. A pair of members is compared in the methods that have both. The methods disagree on it if two put it in opposite orders, each by more than any stated margin, and it's otherwise too close to tell if one is within that margin. Signs are counted likewise. A percentage is null where the mean size is within the margin. Agreement between methods doesn't show that they're right.", "quantities": [{"quantity": "the level above the valence band, in eV", "methods_and_checks": ["DFT, in supercells of 120 to 224 sites, with the screened hybrid HSE06, r²SCAN with 1/ε∞ of exact exchange (DD-r²SCAN), the middle-range hybrid HISS and plain r²SCAN. Each has its own band edges and its own curves, along the line between the two charges' minima. A small v is a vacancy. HSE06's levels passed their lab check, missing 55 measured ones, mostly in Si, Ge and GaN, by 0.13 eV on average (10% of the gap), while HISS's and r²SCAN's failed it. HSE06's differences within a host missed by 0.14 eV, nearly their own mean size, its only three in oxides were about 0.4 eV too shallow, and no gate oxide or silicon nitride was checked."], "members": [{"member": "(+2/+1)", "note": "Its own record has further notes. It's outside the gap in r²SCAN.", "HSE06": 0.54, "HISS": 1.01, "r²SCAN": -0.08}, {"member": "(+1/0)", "note": "0 is never the stable charge. Its own record has further notes.", "HSE06": 1.45, "DD-r²SCAN": 1.77, "HISS": 2.05, "r²SCAN": 0.51}, {"member": "(0/-1)", "note": "0 is never the stable charge. Its own record has further notes.", "HSE06": 1.4, "DD-r²SCAN": 1.87, "HISS": 1.86, "r²SCAN": 0.75}, {"member": "(-1/-2)", "HSE06": 4.27, "DD-r²SCAN": 4.63, "HISS": 4.7, "r²SCAN": 3.58}, {"member": "(-2/-3)", "note": "Its own record has further notes.", "HSE06": 5.08, "DD-r²SCAN": 5.45, "HISS": 5.64, "r²SCAN": 4.28}]}, {"quantity": "the mean of the two charges' relaxation energies, in eV", "methods_and_checks": ["DFT, in supercells of 120 to 224 sites, with the screened hybrid HSE06, r²SCAN with 1/ε∞ of exact exchange (DD-r²SCAN), the middle-range hybrid HISS and plain r²SCAN. Each has its own band edges and its own curves, along the line between the two charges' minima. A small v is a vacancy. These missed their lab check: 20 in HSE06, mostly in GaN, were too large by 0.17 eV on average (53% of their mean), as an offset and not a factor, though changes within a host were good to 28%."], "members": [{"member": "(+2/+1)", "note": "Its own record has further notes. HSE06's, DD-r²SCAN's and r²SCAN's rest on an extended curve.", "HSE06": 1.29, "DD-r²SCAN": 1.38, "HISS": 1.46}, {"member": "(+1/0)", "note": "0 is never the stable charge. Its own record has further notes. In r²SCAN the relaxation energy of Ba_Hf–Nb_Hf(+1) is from a calculated point that the curves leave out, where the carrier has partly spread.", "HSE06": 2.87, "DD-r²SCAN": 2.98, "HISS": 3.1}, {"member": "(0/-1)", "note": "0 is never the stable charge. Its own record has further notes. r²SCAN's rests on an extended curve.", "HSE06": 1.42, "DD-r²SCAN": 1.51, "HISS": 1.59, "r²SCAN": 1.18}, {"member": "(-1/-2)", "DD-r²SCAN": 1.05, "HISS": 1.1, "r²SCAN": 0.9}, {"member": "(-2/-3)", "note": "Its own record has further notes.", "HSE06": 0.9, "DD-r²SCAN": 0.96, "r²SCAN": 0.8}]}, {"quantity": "the classical barrier to capturing an electron, in eV, where the level is in the gap and the curves give one under 2.5", "methods_and_checks": ["DFT, in supercells of 120 to 224 sites, with the screened hybrid HSE06, r²SCAN with 1/ε∞ of exact exchange (DD-r²SCAN), the middle-range hybrid HISS and plain r²SCAN. Each has its own band edges and its own curves, along the line between the two charges' minima. A small v is a vacancy. These missed their lab check: half of 16 in HSE06 were 0.12 to 2.3 eV where the measured activation energy is under 0.09, so a high one doesn't show that the real capture is slow."], "members": [{"member": "(+2/+1)", "note": "Its own record has further notes. HSE06's and DD-r²SCAN's rest on an extended curve."}, {"member": "(+1/0)", "note": "0 is never the stable charge. Its own record has further notes. HSE06's is 0.0 to 0.2, by where the extension begins."}, {"member": "(0/-1)", "note": "0 is never the stable charge. Its own record has further notes. HSE06's rests on an extended curve."}, {"member": "(-1/-2)", "note": "HISS's and r²SCAN's rest on an extended curve.", "HSE06": 0.05, "r²SCAN": 0.0}, {"member": "(-2/-3)", "note": "Its own record has further notes.", "HSE06": 0.02, "DD-r²SCAN": 0.01, "HISS": 0.0, "r²SCAN": 0.07}]}, {"quantity": "the classical barrier to capturing a hole, in eV, where the level is in the gap and the curves give one under 2.5", "methods_and_checks": ["DFT, in supercells of 120 to 224 sites, with the screened hybrid HSE06, r²SCAN with 1/ε∞ of exact exchange (DD-r²SCAN), the middle-range hybrid HISS and plain r²SCAN. Each has its own band edges and its own curves, along the line between the two charges' minima. A small v is a vacancy. These missed their lab check: half of 16 in HSE06 were 0.12 to 2.3 eV where the measured activation energy is under 0.09, so a high one doesn't show that the real capture is slow."], "members": [{"member": "(+2/+1)", "note": "Its own record has further notes. HSE06's and DD-r²SCAN's rest on an extended curve.", "HSE06": 0.09, "DD-r²SCAN": 0.01, "HISS": 0.03}, {"member": "(+1/0)", "note": "0 is never the stable charge. Its own record has further notes."}, {"member": "(0/-1)", "note": "0 is never the stable charge. Its own record has further notes. HSE06's, DD-r²SCAN's, HISS's and r²SCAN's rest on an extended curve.", "HSE06": 0.01, "HISS": 0.06, "r²SCAN": 0.01}, {"member": "(-1/-2)", "note": "HSE06's is over 2.5."}, {"member": "(-2/-3)", "note": "Its own record has further notes. HSE06's is over 2.5."}]}]}